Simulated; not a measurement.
{"formula": "Ca2AuGa7", "space_group": "P4mm", "property": "optical response and colour of a metal", "method": {"name": "r²SCAN", "program": "dft", "known_error": "In our tests on 21 metals, its reflectance near 633 nm missed the measured one by 4 percentage points in the median, but by 19 to 28 in copper, TiN and AuAl₂, and in an earlier test by 38 in VN."}, "notes": ["The spectrum is that of independent particles, without local fields or spin–orbit coupling. The free electrons' damping isn't calculated, but taken as 0.1 eV. The transitions between bands are smeared by 0.1 eV, and their lifetimes, which would smooth peaks and dips, are left out.", "A reflectance is a flat surface's at normal incidence, and the colour is that of its mirror reflection in daylight. They and ε are means over polarisations. The film is free-standing and has that mean ε, and the sunlight is AM1.5G. The sphere is far smaller than the wavelength, and a value for a range is a mean over photon energy.", "The lowest plasmon is taken as the first energy at which ε₁ rises through zero with an ε₂ under 2, or under 5 if that zero is sharp. The strongest peak of energy loss can lie far higher. Over 8 eV ε₁ often grazes zero, so the plasmon can be many eV wide, and another zero could have counted. Its energy hasn't been tested against measurement."], "caution": "The crystal's structure or ground state is in some doubt; see the notes after the results.", "values": {"unscreened_plasma_energy_of_free_electrons_eV": 4.95, "least_unscreened_plasma_energy_over_polarisations_eV": 1.96, "polarisation_of_plasmon_and_onset": "across c", "lowest_plasmon_eV": 13.12, "interband_onset_eV": null, "reflectance_percent": {"450 nm": 62, "550 nm": 60, "633 nm": 62, "650 nm": 63}, "permittivity_at_633_nm": {"ε1": -2.6, "ε2": 31}, "interband_ε2": {"0.5 eV": 40, "0.75 eV": 29, "1 eV": 20, "1.25 eV": 19, "1.5 eV": 26, "2 eV": 29, "3 eV": 20, "5 eV": 5.6}, "plasmonic_quality_−ε1/ε2_at_633_nm": 0.08, "colour_CIELAB": {"L*": 82, "a*": 2, "b*": -1, "C*": 2}, "sunlight_absorbed_by_an_opaque_piece_percent": 37, "daylight_through_a_10_nm_film_percent": 16, "width_of_hyperbolic_range_eV": 0.0, "absorption_of_a_small_sphere_in_water_um2_per_um3": {"400 to 700 nm": 11, "700 to 1350 nm": 4.6}, "mean_interband_ε2_from_800_to_2500_nm": 25}, "structure": {"cell": {"a": 4.2, "c": 11.185}, "sites": [["Ca", "1a", 0, 0, 0], ["Ca", "1b", 0.5, 0.5, 0.505], ["Au", "1a", 0, 0, 0.6141], ["Ga", "1a", 0, 0, 0.3898], ["Ga", "1b", 0.5, 0.5, 0.1136], ["Ga", "1b", 0.5, 0.5, 0.8929], ["Ga", "2c", 0.5, 0, 0.2507], ["Ga", "2c", 0.5, 0, 0.7555]], "relaxed_in": "r²SCAN", "starting_structure": "a calculated one from the Materials Project"}, "ground_state": {"method": "r²SCAN", "program": "dft", "energy_above_hull_meV_per_atom": 0, "magnetic_order": "none"}, "notes_on_the_results": {"notes": ["The free electrons' plasma energy is 4.95 eV (5.9 across c and 2.0 along c). The plasmon is given for light polarised across c, where the crystal conducts best. That polarisation's ε₁ first rises through zero at 1.35 eV, but with an ε₂ of 18 that is too damped to count as a plasmon. The lowest zero that is sharp, or has little loss, is the plasmon at 13.12 eV.", "Up to 8 eV, the mean ε₂ of the transitions between bands has a local peak of 36 at 1.8 eV. For light polarised across c, the ε₂ of the transitions between bands is already over 1 at 0.3 eV, the lowest energy that is looked at, so no onset is given. A clear window, in which it stays under 1 just above the plasmon, is looked for only where the plasmon lies under 5 eV.", "At 633 nm, by axis, ε is −6.2 + 30i across c and 4.6 + 33i along c. Depending on the polarisation, it reflects 64% across c and 59% along c, a contrast of 4 points by the unrounded values.", "Between 0.5 and 5 eV, a small sphere of it in water absorbs with its most prominent peak at 1.32 eV, where its cross-section for each volume is 6.2 μm² per μm³ and ε is −2.0 + 17i for the polarisation that absorbs most. By 5 eV that cross-section has risen further, to 79. The sphere's plasmon needs ε₁ near −3.5 and a small ε₂.", "From 0.3 eV, the lowest energy that is looked at, to 1.35 eV, ε₁ is negative for one polarisation and positive for another, and that is the widest of several such stretches. But to count as hyperbolic it has to be larger in size than ε₂ in both, and no such range is 0.05 eV wide. Within that stretch it comes nearest at 1.00 eV, where ε is −24 + 20i across c and 25 + 28i along c.", "The remaining notes are on the crystal's structure and ground state.", "Learned potentials relaxed some other structures of this formula and put them higher, and DFT didn't calculate them, so one may still be lower."]}, "run_times": {"this_property": ["r²SCAN single point with independent-particle optics (10 atoms, 288 k-points, 134 bands, k·p interpolation between the k-points): 2.0 min on 4 vCPUs (AMD EPYC)."]}}